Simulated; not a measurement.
{"formula": "FeCo2", "space_group": "C2/m", "property": "Bader charges", "method": {"name": "r²SCAN, with Bader's analysis of the density", "program": "our DFT code", "known_error": "In our tests on over 100 crystals, our DFT code's and VASP's mean charges of an element differed by 0.01 e in the median, and by about 0.3 e at most, in perchlorates, where our DFT code's match a calculation with all the electrons."}, "notes": ["A Bader charge is not an oxidation state: in a salt it's usually smaller, and in an alloy it also counts how the atoms share the space.", "Our own script averages the atoms' charges, and gives any maximum of the density on a bond between two like atoms of a non-metal or metalloid to those atoms.", "Electrons between the atoms, as in an electride, count as an atom's unless the density has a maximum there.", "The remaining notes are on the crystal's structure and ground state.", "r²SCAN puts the magnetic metals Cr, Fe and Co too low in energy beside many of their compounds, so one that has been made can seem unstable, most of all where that element is among its competing phases.", "r²SCAN can give a metal moments that are too large, or that the real one lacks, and can choose the wrong order."], "caution": "The crystal's structure or ground state is in some doubt; see the notes after the results.", "values": {"mean_charges_e": {"Fe": 0.22, "Co": -0.11}, "mean_basin_volumes_Å3": {"Fe": 10.9, "Co": 11.5}}, "structure": {"cell": {"a": 8.487, "b": 3.982, "c": 4.897, "beta": 125.28}, "sites": [["Fe", "4i", 0.1691, 0, 0.0868], ["Co", "4i", 0.1661, 0, 0.5833], ["Co", "4i", 0.4981, 0, 0.2482]], "relaxed_in": "r²SCAN", "starting_structure": "a calculated one from the Alexandria database"}, "ground_state": {"method": "r²SCAN", "program": "our DFT code", "energy_above_hull_meV_per_atom": 27, "magnetic_order": "ferromagnetic"}, "notes_on_the_results": {"notes": ["The remaining notes are on the crystal's structure and ground state.", "Another structure of this formula, one from Alexandria in space group P4/mmm, lies 16 meV per atom below the crystal."]}, "run_times": {"this_property": ["Our DFT code, r²SCAN single point with Bader charges (6 atoms, 1,350 k-points, spin-polarised): 38 s on 16 vCPUs (AMD EPYC)."]}}